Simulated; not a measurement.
{"material": "amorphous Ta₄₈Hf₂₆La₁₅Nb₁₁ oxide", "nominal_atomic_percent": {"Hf": 8.07, "La": 4.66, "Nb": 3.42, "O": 68.94, "Ta": 14.91}, "how_its_cells_were_made": "The learned potential PET-MAD-S 1.6 cooled 6 melts of about 100 atoms (starting temperature 4400 to 4500 K) at 97 to 99 K/ps, with its pressure corrected to DFT's, to 45% of their starting temperature, and then to 300 K in a few ps. VASP, in r²SCAN+rVV10 without spin, then relaxed each glass's atoms and volume at 0 K. Springs kept the hot anions from pairing. So fast a quench leaves more disorder than a real glass has, and the composition may really crystallise or unmix.", "cell": "Number 5 of 6. One cell's values scatter about the glass's.", "atoms_in_the_cell": {"Hf": 8, "La": 4, "Nb": 3, "O": 67, "Ta": 15}, "structure": {"method": "A learned potential's quench, last relaxed in r²SCAN+rVV10 by our DFT code.", "cubic_cell_side_angstrom": 10.939, "positions_angstrom": {"Hf": [[8.59, 5.56, 0.21], [8.13, 1.8, 4.13], [3.11, 0.6, 6.28], [3.01, 4.32, 1.35], [9.03, 9.47, 4.06], [10.43, 9.9, 7.02], [3.3, 3.89, 6.54], [4.18, 5.65, 4.08]], "La": [[7.7, 7.47, 7.36], [8.6, 1.96, 9.37], [1.05, 7.26, 1.79], [5.37, 10.88, 9.92]], "Nb": [[4.6, 1.83, 3.49], [5.42, 7.3, 10.27], [6.4, 0.07, 6.51]], "O": [[7.74, 5.58, 5.99], [3.92, 1.01, 2.12], [9.97, 1.34, 0.53], [3.05, 7.17, 8.03], [5.46, 6.45, 6.81], [1.09, 3.44, 5.73], [3.54, 2.29, 5.26], [7.82, 10.86, 5.03], [1.68, 2.89, 0.46], [10.5, 9.22, 2.56], [0.66, 9.23, 8.53], [1.33, 7.95, 10.5], [5.06, 3.78, 7.73], [10.0, 5.47, 4.5], [7.95, 7.67, 3.85], [4.1, 7.57, 4.95], [5.49, 8.44, 8.73], [3.13, 6.04, 2.41], [6.81, 6.65, 0.74], [3.71, 6.84, 10.55], [1.69, 5.46, 0.21], [2.27, 8.81, 3.25], [7.73, 0.07, 10.89], [1.54, 10.22, 1.19], [6.03, 9.11, 6.33], [3.67, 1.82, 9.8], [1.01, 4.11, 2.71], [9.82, 2.49, 5.4], [10.04, 4.05, 0.32], [1.11, 0.32, 6.71], [5.25, 8.94, 3.09], [0.72, 1.36, 2.7], [2.33, 2.2, 7.49], [5.07, 4.29, 5.34], [8.72, 6.64, 9.38], [10.24, 9.63, 10.75], [4.06, 3.69, 2.98], [6.09, 5.82, 9.3], [7.99, 9.17, 1.96], [1.12, 0.83, 9.62], [9.18, 8.95, 8.44], [2.46, 0.03, 4.33], [4.5, 4.14, 0.02], [9.31, 8.62, 5.9], [8.96, 0.41, 2.84], [9.69, 0.8, 7.42], [3.29, 9.44, 6.2], [4.84, 0.12, 4.78], [9.64, 3.0, 2.96], [4.75, 0.48, 7.45], [2.74, 5.35, 5.39], [6.12, 6.2, 3.31], [6.27, 2.03, 9.65], [10.02, 7.06, 0.5], [5.7, 8.78, 0.58], [3.26, 9.9, 9.79], [10.78, 10.33, 4.75], [6.42, 1.8, 3.1], [7.46, 3.98, 10.63], [8.6, 5.46, 2.25], [2.46, 4.44, 8.69], [0.35, 6.49, 8.7], [7.54, 3.72, 8.03], [10.92, 2.93, 8.48], [7.24, 0.03, 8.08], [7.54, 3.84, 4.39], [6.84, 2.04, 5.94]], "Ta": [[4.45, 7.92, 6.99], [3.79, 9.36, 4.26], [1.0, 10.53, 3.14], [5.83, 3.85, 9.62], [10.85, 2.78, 1.4], [1.53, 9.98, 10.25], [6.68, 3.94, 6.38], [10.26, 7.88, 9.64], [0.2, 2.04, 6.89], [6.58, 7.93, 2.22], [10.85, 3.87, 4.27], [2.07, 2.47, 9.48], [9.1, 10.54, 1.04], [2.06, 6.21, 9.42], [7.98, 5.67, 3.96]]}}, "density": {"method": "The volume that VASP's r²SCAN+rVV10 gave after the learned potential's quench.", "known_error": "It was 4% from the measured density (root mean square) in 45 oxide glasses and dense films.", "g_per_cm3": 7.67}, "thermal_conductivity": {"method": "Calculated by the harmonic theory of Allen and Feldman, in r²SCAN+rVV10 without spin, by our plane-wave PAW DFT code. That relaxed the cell's atoms again at its volume, to 0.003 eV/Å, and found its force constants by perturbation theory, at 500 eV and Γ. They were interpolated to 4×4×4 wavevectors, with the long-ranged forces of the Born charges. A mode's diffusivity sums its couplings to the others by the heat flux, and we gave that sum's delta function a Gaussian's standard deviation of 1.1 meV, which is four spacings of the lower half of the modes. The modes have Bose–Einstein statistics, and the structure is frozen at every temperature. Anharmonicity, the long free paths of sound waves, any electrons' heat and a film's interfaces are left out.", "known_error": "It usually reads low, and it failed its check on films. For about 55 bulk oxide glasses at room temperature, it gave a median 0.8 of the measured value, and 0.65 to 1.1 for eight in ten. About a quarter of those were measured as diffusivities, which we multiplied by our own heat capacities. For 19 oxide and nitride films the median was 0.8 too, but that range was 0.5 to 1.6, and it predicted the changes between one laboratory's films no better than assuming none. In–Zn and In–Ga–Zn oxides read 0.45 to 0.75, and no oxide of Hf or Zr could be checked. Other temperatures are nearly unchecked, and the cold values can be much lower still, as Si₃N₄'s was at 100 K.", "at_300_k_w_per_m_k": 0.711, "along_x_y_and_z_at_300_k_w_per_m_k": [0.682, 0.732, 0.721], "by_temperature_w_per_m_k": {"100 K": 0.358, "150 K": 0.486, "200 K": 0.584, "250 K": 0.657, "300 K": 0.711, "400 K": 0.782, "500 K": 0.822, "600 K": 0.847}}, "dielectric_response": {"method": "Perturbation theory in r²SCAN+rVV10 by our DFT code, on a shifted 2×2×2 mesh, with the ions' part from the harmonic modes at Γ. One soft mode can dominate that part in a cell.", "known_error": "These weren't themselves checked against measurements. In 356 oxide cells both constants were a median 2% above those of a method in VASP, whose static constant erred by about 25% against measured oxides. That one was 1.6 to 1.8 times too high for five of nine films with much La or Zr, and only 0.4 to 0.6 of the four highest measured constants, those of Nb₂O₅, SrTa₂O₆, LaLuO₃ and a bismuth borate.", "electronic_dielectric_constant": 4.31, "static_dielectric_constant": 18.3, "mean_born_charges_e": {"Hf": 5.17, "La": 4.54, "Nb": 5.24, "O": -2.45, "Ta": 5.95}}, "run_times": ["r²SCAN+rVV10 relaxation, perturbation theory with a field and Allen–Feldman sums in our DFT code (97 atoms): 657 s on 16 vCPUs (AMD EPYC)."]}